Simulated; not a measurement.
{"fragment": "Si", "formula": "Si", "face": "Al₃Ti(110)", "about": "Part of a survey of atoms and small clusters of C, B, Si and P, some with N or O, which a precursor or co-reactant might leave in the thermal atomic layer deposition of Al3Ti on itself. The slab was cut from the crystal at rev-vdW-DF2's lattice (a = 3.833, c = 8.610 Å), and is 8.1 Å thick, with its lowest 57% of atoms held and Al outermost. In rev-vdW-DF2 it had the lowest surface energy of 23 endings of 9 low-index faces that aren't polar, each in its smallest cell, at chemical potentials midway between those of the film's equilibria with its two neighbouring solids. In rev-vdW-DF2's tests of this slab with Cl, CO and an adatom, a finer k-mesh than the energies' moved an energy of adsorption by up to 0.03 eV (1.9%), a wider cell (where the site was the same) by 0.007 eV (0.5%), and more held layers by 0.07 eV (4.5%), where the percentages are of those energies' mean size.", "method": "Plane-wave PAW DFT. rev-vdW-DF2 made the structures and vibrations, from starts that learned potentials proposed, and r²SCAN+rVV10, optB88-vdW and RPBE are single points on those structures. optB88-vdW is close kin to rev-vdW-DF2, so their agreement shows little, and RPBE has no dispersion, so it binds large fragments too weakly. A star marks what is adsorbed. Each fragment is alone in its cell on a clean face, where a film that grows is crowded and rough. Energies are electronic, with no zero-point energy unless they say so. The slab is Al66Ti18, with its lowest 48 atoms held, in a cell of 1.40 nm² by 22.5 Å, with a dipole correction. Its k-mesh is 2×2 shifted for structures and 3×3 shifted for energies, which are extrapolated from a Gaussian smearing of 0.2 eV. Each energy had a search for lower electronic states. rev-vdW-DF2's also tested for a magnet, and the other methods have spin only where it found one. Free molecules and solids were relaxed in rev-vdW-DF2 too, in cells and meshes of their own, and each method has one cutoff for them and the slab. Atoms count as bonded within 1.22 times the sum of their covalent radii plus 0.1 Å, and hollows of different stacking aren't told apart. Wavenumbers are with the slab held still, so by the reduced mass the stretch of a bond to one of its atoms is too low, by up to about half where that atom is much the lighter.", "search": "The learned potential PET-MAD relaxed 32 starts, which were made by docking it at random sites. Another learned potential relaxed 48 more starts. DFT relaxed 2 of the proposed structures.", "known_errors": ["Against 9 binding energies of H, O and small molecules on Ru, Rh and Ir, derived from measurements, the mean absolute error was 0.33 eV (29% of the mean size) in rev-vdW-DF2, 0.49 (43%) in r²SCAN+rVV10, 0.33 (29%) in optB88-vdW and 0.29 (25%) in RPBE. In rev-vdW-DF2, all of them were too strong. RPBE's error is mostly that of NH₃ and two alkanes, which it binds too weakly or not at all. In rev-vdW-DF2, 7 differences between them of over 0.2 eV (0.61 on average) were 25% off, and 100% had the right sign. So rev-vdW-DF2 missed our pass mark (0.2 eV and 25%, with differences under 50% off and 85% right in sign). Trends between faces are barely tested. No measured case had a halogen, a precursor or a large ligand, or was on Mo or a compound.", "No measured case had B, Si, P, a bare cluster or a C–C scission, and the error in an energy of formation grows with each atom.", "A random 75 early fragments were searched again, about three times as hard and from another seed. In rev-vdW-DF2 that found a state over 0.1 eV lower (3% of a mean formation energy) in 6 of them, by at most 0.8 eV. The larger ones among them had had about 50 to 65 starts on PET-MAD, where later ones have 112."], "formation_energy_eV": {"reaction": "SiH4(g) → Si* + 2 H2(g)", "rev-vdW-DF2": -0.25, "r²SCAN+rVV10": -0.2, "optB88-vdW": -0.13, "RPBE": -0.1, "range": "0.15 eV, 88% of their mean size (0.12 eV without RPBE)", "signs": "agree"}, "in_rev-vdW-DF2": {"bonded": "Si to 5 Al", "bonds_to_the_slab_Å": {"Si1–Al(s)": [2.45, 2.72, 2.72, 2.72, 2.72]}, "bader_charge_e": -1.34, "work_function_eV": {"clean": 4.3, "with_it": 4.36}, "largest_move_of_a_slab_atom_Å": 0.35, "wavenumbers_cm-1": "96 205 263", "structure_Å": "Si1 0.00 0.00 0.99; Al(s) 0.00 0.00 -1.45; Al(s) 1.34 -2.17 0.04; Al(s) -1.34 2.17 0.04; Al(s) -1.34 -2.17 0.04; Al(s) 1.34 2.17 0.04"}, "run_times": ["a search for a fragment's poses with the learned potential PET-MAD (85 atoms): 76 s on 16 vCPUs (Intel Xeon).", "relaxations with a learned potential, and not DFT (85 atoms): 5 s on one shared H100.", "rev-vdW-DF2 relaxation of a slab, 3 runs (84 to 85 atoms): 22 to 164 s each on 16 vCPUs (AMD EPYC, Intel Xeon).", "rev-vdW-DF2 single point on a slab, with a search for lower electronic states, 3 runs (84 to 85 atoms): 23 to 285 s each on 16 vCPUs (AMD EPYC).", "r²SCAN+rVV10 single point on a slab, with a search for lower electronic states, 2 runs (84 to 85 atoms): 98 to 110 s each on 16 vCPUs (AMD EPYC).", "optB88-vdW single point on a slab, with a search for lower electronic states, 2 runs (84 to 85 atoms): 31 to 43 s each on 16 vCPUs (AMD EPYC).", "RPBE single point on a slab, with a search for lower electronic states, 2 runs (84 to 85 atoms): 27 to 31 s each on 16 vCPUs (AMD EPYC).", "rev-vdW-DF2 force constants of an adsorbate by finite differences in the DFT code (85 atoms): 51 s on 16 vCPUs (AMD EPYC)."]}